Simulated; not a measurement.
{"formula": "AgNiFeF6", "space_group": "P-31c", "property": "band gap and magnetic moments under pressure", "method": {"name": "r²SCAN+U (U = 2.4 eV on Ni and 2.5 eV on Fe), from cells of slightly less and more volume with the shape and atoms relaxed, at 0 K", "program": "dft", "known_error": "In our tests of r²SCAN on nine mostly stiff crystals without moments, the gap's dE/d ln V was on average 1.0 eV from the measured one and its dE/dP 7 meV per GPa, though a soft crystal's error per GPa can be many times that, and those tests say nothing of a magnet's slopes."}, "notes": ["The remaining notes are on the crystal's structure and ground state.", "In our tests on five chlorides and bromides, the gap in r²SCAN with a U was up to 1.5 eV too narrow. We have tested no fluoride, whose gap may be several eV too narrow.", "r²SCAN+U can choose the wrong magnetic order, or give one to a crystal that really has none."], "caution": "The crystal's structure or ground state is in some doubt; see the notes after the results.", "structure": {"cell": {"a": 5.275, "c": 10.195}, "sites": [["Ag", "2b", 0, 0, 0], ["Ni", "2c", "1/3", "2/3", 0.25], ["Fe", "2d", "2/3", "1/3", 0.25], ["F", "12i", 0.0086, 0.3745, 0.6457]], "relaxed_in": "r²SCAN+U (U = 2.4 eV on Ni and 2.5 eV on Fe)", "starting_structure": "a calculated one from the Alexandria database"}, "values": {"gap_slope_with_pressure_meV_per_GPa": -89.1, "gap_slope_with_log_volume_eV": 4.29, "least_direct_gap_slope_with_log_volume_eV": 4.6, "log_moment_slope_with_log_volume": 0.04, "hydrostatic_bulk_modulus_GPa": 48.1}, "ground_state": {"method": "r²SCAN+U", "program": "dft", "energy_above_hull_meV_per_atom": 34, "band_gap_eV": 1.83, "magnetic_order": "antiferromagnetic", "kind_of_order_is_decided_in_this_method": false}, "notes_on_the_results": {"notes": ["With 2% less and more volume (steps of 0.02 in ln V), and the shape and atoms relaxed, in the same magnetic order, the pressure changes by +1.00 and −0.92 GPa, which is a bulk modulus of 48.1 GPa. Each 1% of volume changes a by 0.07% and c by 0.87%.", "The r²SCAN+U gap changes by −83 meV when squeezed and by +89 meV when stretched, so dE/d ln V is 4.29 eV and dE/dP is −89.1 meV per GPa.", "The least direct gap changes by −89 meV when squeezed and by +95 meV when stretched, so its dE/d ln V is 4.60 eV and its dE/dP is −95.5 meV per GPa.", "The integral of the spin density's size, which is 0.75 μB per atom, changes by −0.09% when squeezed and by +0.08% when stretched, so d ln m/d ln V is 0.04.", "The remaining notes are on the crystal's structure and ground state.", "The magnetic order is undecided, since the lowest states are too close to rank with confidence."]}, "run_times": {"this_property": ["r²SCAN+U relaxation in a fixed cell, 5 runs (18 atoms, 196 k-points, spin-polarised): from 17 s (1 step) to 37 s (4 steps) on 16 vCPUs (AMD EPYC), summing to 2.3 min.", "r²SCAN+U single point with band energies, 3 runs (18 atoms, 196 k-points, spin-polarised): from 21 s to 25 s (both of those: bands at 32 k-points) on 16 vCPUs (AMD EPYC), summing to 71 s.", "Together these used 56 vCPU-minutes."]}}